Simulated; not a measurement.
{"formula": "Po2Se", "space_group": "P6_3mc", "property": "Bader charges", "method": {"name": "r²SCAN+rVV10, with Bader's analysis of the density", "program": "our DFT code", "known_error": "In our tests on over 100 crystals, our DFT code's and VASP's mean charges of an element differed by 0.01 e in the median, and by about 0.3 e at most, in perchlorates, where our DFT code's match a calculation with all the electrons."}, "notes": ["Sites are numbered by element in the order of the structure's list, and are given only where an element's atoms differ by 0.05 e or more.", "A Bader charge is not an oxidation state: in a salt it's usually smaller, and in an alloy it also counts how the atoms share the space.", "Our own script averages the atoms' charges, and gives any maximum of the density on a bond between two like atoms of a non-metal or metalloid to those atoms.", "The values leave out spin–orbit coupling.", "The remaining notes are on the crystal's structure and ground state.", "Nearly all the compounds of Po from which the hull is built are copies of like elements' compounds, so a missing competing phase is likelier than usual.", "Without spin–orbit coupling, the gap in r²SCAN+rVV10 of a compound of Pb, Bi or Po can be far wider than the real one, as it is in PbTe and Bi₂Te₃.", "With spin–orbit coupling a gap in r²SCAN+rVV10 is usually too narrow, so it needn't be nearer the real one than the gap without."], "values": {"mean_charges_e": {"Po": 0.32, "Se": -0.64}, "charges_of_unlike_sites_e": {"Po1": -0.07, "Po2": 0.71}, "mean_basin_volumes_Å3": {"Po": 33.0, "Se": 32.4}}, "structure": {"cell": {"a": 4.234, "c": 12.676}, "sites": [["Po", "2a", 0, 0, 0], ["Po", "2b", "1/3", "2/3", 0.1566], ["Se", "2b", "1/3", "2/3", 0.7861]], "relaxed_in": "r²SCAN+rVV10", "starting_structure": "a guess, made by putting other elements into another crystal's structure, with its cell estimated from like compounds, by learned potentials and a fit to DFT's volumes"}, "ground_state": {"method": "r²SCAN+rVV10", "program": "our DFT code", "energy_above_hull_meV_per_atom": 0, "magnetic_order": "none"}, "notes_on_the_results": {"notes": ["The remaining notes are on the crystal's structure and ground state.", "Spin–orbit coupling takes the ground state's density of states at the Fermi level from 0.00 to 0.19 per eV per atom."]}, "run_times": {"this_property": ["Our DFT code, r²SCAN+rVV10 single point with Bader charges (6 atoms, 243 k-points): 36 s on 4 vCPUs (Intel Xeon)."]}}